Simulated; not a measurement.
{"formula": "TiSnO3", "space_group": "P2_1/m", "property": "surface energy and band edges", "of": {"face": "(0 1 1)", "termination": "Sn, with O at 0.39 Å beneath it as cut"}, "method": {"name": "r²SCAN+rVV10 on a slab, with HSE06 for the band edges that are marked so", "program": "dft", "known_error": "In our tests on ten faces, ionisation energies were on average 0.4 eV off in HSE06 and 0.8 in r²SCAN, and up to 1.1 and 1.7 too low (MgO), and seven faces' affinities 0.3 and 0.4 eV off on average, and up to 0.9 and 1.2; the surface energy is untested."}, "notes": ["Layers, chains or molecules can stay where the learned potential left them, with forces under the limit, so the outer atoms' moves are unsure.", "The cut parts a slightly buckled plane of atoms, and a face that ends in the whole plane can have very different values.", "The cut breaks 4.5 Sn–O (2.25 Å) and 4.5 Ti–O (1.93 Å) bonds per nm², besides 9.0 Sn–O (2.75 to 2.92 Å) contacts, for the two new faces together.", "The slab is bare and stoichiometric. A learned potential (PET-OMat) chose its cut and starting positions, from which r²SCAN+rVV10 relaxed it, with its middle held. A reconstruction may have been missed.", "The values leave out spin–orbit coupling.", "The remaining notes are on the crystal's structure and ground state.", "The gap in r²SCAN+rVV10 is typically 20 to 30% too narrow, by our tests."], "caution": "Some of these results are doubtful; see the notes after them.", "values": {"surface_energy_J_per_m2": 0.69, "ionisation_energy_eV": 5.57, "electron_affinity_eV": 3.34, "ionisation_energy_hse06_eV": 5.87, "electron_affinity_hse06_eV": 2.78, "gap_at_face_eV": 2.23, "tensile_surface_stress_averaged_over_directions_N_per_m": 0.9, "outer_atoms_move_out_from_slab_middle_A": {"Sn": -0.02}}, "structure": {"cell": {"a": 6.151, "b": 3.658, "c": 6.702, "beta": 111.4}, "sites": [["Ti", "2e", 0.0178, 0.25, 0.1936], ["Sn", "2e", 0.4196, 0.25, 0.7225], ["O", "2e", 0.0532, 0.25, 0.902], ["O", "2e", 0.3091, 0.25, 0.3865], ["O", "2e", 0.8059, 0.25, 0.3269]], "relaxed_in": "r²SCAN+rVV10", "starting_structure": "a calculated one from the Alexandria database", "slab": {"atoms": 60, "thickness_A": 18.9, "surface_cell": {"a": 6.15, "b": 7.64, "gamma": 108.7}}}, "ground_state": {"method": "r²SCAN+rVV10", "program": "dft", "energy_above_hull_meV_per_atom": 68, "magnetic_order": "none"}, "notes_on_the_results": {"notes": ["The surface stress isn't converged with thickness: a thinner slab gives 0.7 N/m.", "The remaining notes are on the crystal's structure and ground state.", "Another structure of this formula, one from the Materials Project in space group R-3, lies 41 meV per atom below the crystal."]}, "run_times": {"this_property": ["The learned potential PET-OMat, first guess at the structure, which DFT may not use (10 atoms): 9 s on 4 vCPUs (AMD EPYC).", "The learned potential PET-OMat, screening and relaxations of candidate slabs, 3 runs (at most 128 atoms): from 97 s (1 face) to 5.3 min (13 faces) on 16 vCPUs, summing to 9.1 min.", "r²SCAN+rVV10 relaxation in a fixed cell, 6 runs (cell with vacuum): from 15 s (30 atoms, 15 k-points, 6 steps) to 56 s (60 atoms, 9 k-points, 8 steps) on 16 vCPUs, summing to 3.0 min.", "r²SCAN+rVV10 single point, 8 runs (cell with vacuum): from 11 s (30 atoms, 18 k-points) to 28 s (70 atoms, 9 k-points) on 16 vCPUs, summing to 2.2 min.", "r²SCAN+rVV10 single point, 4 runs: from 7 s (10 atoms, 90 k-points) to 17 s (30 atoms, 8 k-points, cell with vacuum) on 4 vCPUs (AMD EPYC), summing to 40 s.", "r²SCAN+rVV10 single point with band energies, 3 runs (cell with vacuum): from 26 s (40 atoms, 18 k-points, bands at 26 k-points) to 67 s (70 atoms, 9 k-points, bands at 20 k-points) on 16 vCPUs, summing to 2.4 min.", "r²SCAN+rVV10 single point with band energies, 2 runs (10 atoms, bands at 1 k-point): 6 s (48 k-points) and 8 s (80 k-points) on 4 vCPUs (AMD EPYC).", "HSE06 single point with band energies (10 atoms, 80 k-points, bands at 5 k-points): 18 s on 16 vCPUs (AMD EPYC).", "HSE06 single point, 3 runs (cell with vacuum): from 28 s (40 atoms, 4 k-points) to 47 s (50 atoms, 4 k-points) on 16 vCPUs (AMD EPYC), summing to 1.8 min.", "Together these used 5.1 vCPU-hours.", "These runs were for 3 cuts of its faces together."]}}